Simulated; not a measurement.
{"formula": "HfOsAs", "space_group": "P-62m", "property": "optical response and colour of a metal", "method": {"name": "r²SCAN", "program": "dft", "known_error": "In our tests on 21 metals, its reflectance near 633 nm missed the measured one by 4 percentage points in the median, but by 19 to 28 in copper, TiN and AuAl₂, and in an earlier test by 38 in VN."}, "notes": ["The spectrum is that of independent particles, without local fields or spin–orbit coupling. The free electrons' damping isn't calculated, but taken as 0.1 eV. The transitions between bands are smeared by 0.1 eV, and their lifetimes, which would smooth peaks and dips, are left out.", "A reflectance is a flat surface's at normal incidence, and the colour is that of its mirror reflection in daylight. They and ε are means over polarisations. The film is free-standing and has that mean ε, and the sunlight is AM1.5G. The sphere is far smaller than the wavelength, and a value for a range is a mean over photon energy. The dip is the lowest clear local minimum from 390 to 750 nm, and its place is only rough.", "The lowest plasmon is taken as the first energy at which ε₁ rises through zero with an ε₂ under 2, or under 5 if that zero is sharp. The strongest peak of energy loss can lie far higher. Over 8 eV ε₁ often grazes zero, so the plasmon can be many eV wide, and another zero could have counted. Its energy hasn't been tested against measurement."], "values": {"unscreened_plasma_energy_of_free_electrons_eV": 3.21, "least_unscreened_plasma_energy_over_polarisations_eV": 2.23, "polarisation_of_plasmon_and_onset": "along c", "lowest_plasmon_eV": 22.28, "interband_onset_eV": null, "reflectance_percent": {"450 nm": 52, "550 nm": 49, "633 nm": 48, "650 nm": 48}, "permittivity_at_633_nm": {"ε1": 12, "ε2": 18}, "dip_in_reflectance": {"wavelength_nm": 740, "reflectance_percent": 46}, "interband_ε2": {"0.5 eV": 44, "0.75 eV": 26, "1 eV": 29, "1.25 eV": 27, "1.5 eV": 20, "2 eV": 18, "3 eV": 18, "5 eV": 12}, "colour_CIELAB": {"L*": 76, "a*": 0, "b*": -2, "C*": 2}, "sunlight_absorbed_by_an_opaque_piece_percent": 48, "daylight_through_a_10_nm_film_percent": 22, "width_of_hyperbolic_range_eV": 0.0, "absorption_of_a_small_sphere_in_water_um2_per_um3": {"400 to 700 nm": 10, "700 to 1350 nm": 5.0}, "mean_interband_ε2_from_800_to_2500_nm": 27}, "structure": {"cell": {"a": 6.534, "c": 3.956}, "sites": [["Hf", "3f", 0.4207, 0, 0], ["Os", "3g", 0.7534, 0, 0.5], ["As", "1a", 0, 0, 0], ["As", "2d", "1/3", "2/3", 0.5]], "relaxed_in": "r²SCAN", "starting_structure": "a calculated one from the Materials Project"}, "ground_state": {"method": "r²SCAN", "program": "dft", "energy_above_hull_meV_per_atom": 147, "magnetic_order": "none"}, "notes_on_the_results": {"notes": ["The free electrons' plasma energy is 3.21 eV (2.2 across c and 4.6 along c). The plasmon is given for light polarised along c, where the crystal conducts best. That polarisation's ε₁ first rises through zero at 0.91 eV, but with an ε₂ of 28 that is too damped to count as a plasmon. The lowest zero that is sharp, or has little loss, is the plasmon at 22.28 eV.", "Up to 8 eV, the mean ε₂ of the transitions between bands has a local peak of 23 at 2.7 eV. For light polarised along c, the ε₂ of the transitions between bands is already over 1 at 0.3 eV, the lowest energy that is looked at, so no onset is given. A clear window, in which it stays under 1 just above the plasmon, is looked for only where the plasmon lies under 5 eV.", "At 633 nm, depending on the polarisation, it reflects 46% across c and 53% along c, a contrast of 7 points.", "The absorption of a small sphere of it in water has no strong, clear peak between 0.5 and 5 eV, but rises to 41 μm² per μm³ by 5 eV. The sphere's plasmon needs ε₁ near −3.5 and a small ε₂.", "From 4.65 eV to 5.49 eV, ε₁ is negative for one polarisation and positive for another, and that is the widest of several such stretches. But to count as hyperbolic it has to be larger in size than ε₂ in both, and no such range is 0.05 eV wide. Within that stretch it comes nearest at 5.04 eV, where ε is −1.2 + 11i across c and 3.2 + 11i along c."]}, "run_times": {"this_property": ["r²SCAN single point with independent-particle optics (9 atoms, 539 k-points, 162 bands, k·p interpolation between the k-points): 91 s on 4 vCPUs (AMD EPYC)."]}}